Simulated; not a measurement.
{"formula": "Rb2PaBr2Cl4", "space_group": "I4/mmm", "property": "effective masses", "method": {"name": "r²SCAN+rVV10 without spin–orbit coupling or phonons, as the bare bands' conductivity masses, averaged over each edge's carriers at 300 K", "program": "The DFT code and BoltzTraP2 26.3.1"}, "notes": ["A carrier's mass is the harmonic mean over directions.", "The distance to the next band is the least at one k-point, among the states within 0.1 eV of the edge.", "A density-of-states mass is that of one band with both spins which would hold as many carriers.", "The moments are held in their order, which a real crystal may have lost at 300 K. Another order, even of nearly the same energy, can halve or double a heavy mass.", "Values are capped at 50 mₑ. A heavier mass is only rough, and the interpolation's noise can make it far too light.", "In reality an actinide's 5f bands are much changed by spin–orbit coupling and by correlation, which are left out, so the figures for any edge that is made of them are only a rough guide.", "Coordinates of k are in the reciprocal axes of the conventional cell.", "The remaining notes are on the crystal's structure and ground state.", "Few compounds of Pa have been made, so a missing competing phase is likelier than usual.", "A partly filled 5f shell has several states in r²SCAN, and a calculation can end in one that is up to 0.1 eV per atom above the lowest, with another gap and another ranking of the magnetic orders.", "r²SCAN puts the filled 5f levels of protactinium too high and the empty ones too low, so the real gap may be much wider than r²SCAN's, as it was by 1.5 to 2 eV in our tests of three dioxides.", "With spin–orbit coupling a gap in r²SCAN+rVV10 is usually too narrow, so it needn't be nearer the real one than the gap without.", "r²SCAN+rVV10 can choose the wrong magnetic order, or give one to a crystal that really has none."], "caution": "Some of these results are doubtful; see the notes after them.", "values": {"electron_mass_mₑ": 8.0, "electron_masses_by_direction_mₑ": {"in the ab plane": 11, "along c": 5.2}, "electron_density_of_states_mass_mₑ": 8.6, "effective_density_of_conduction_states_at_300_K_per_cm3": 6.3e+20, "conduction_bottom_at": "zone-boundary point k = (0.5, 0, 0.5)", "distance_to_the_next_conduction_band_of_its_spin_eV": 0.01, "distance_to_the_conduction_bottom_of_the_other_spin_eV": 0.44, "hole_mass_mₑ": "over 50", "hole_masses_by_direction_mₑ": {"in the ab plane": "over 50", "along c": "over 50"}, "hole_density_of_states_mass_mₑ": 24, "effective_density_of_valence_states_at_300_K_per_cm3": 2.9e+21, "valence_top_at": "zone-boundary point k = (0.5, 0.5, 0.5)", "distance_to_the_next_valence_band_of_its_spin_eV": 2.77, "distance_to_the_valence_top_of_the_other_spin_eV": 2.8}, "structure": {"cell": {"a": 7.378, "c": 10.771}, "sites": [["Rb", "4d", 0, 0.5, 0.25], ["Pa", "2a", 0, 0, 0], ["Br", "4e", 0, 0, 0.2602], ["Cl", "8h", 0.2516, 0.2516, 0]], "relaxed_in": "r²SCAN+rVV10", "starting_structure": "a calculated one from the Alexandria database"}, "ground_state": {"method": "r²SCAN+rVV10", "program": "dft", "energy_above_hull_meV_per_atom": 10, "magnetic_order": "ferromagnetic", "kind_of_order_is_decided_in_this_method": false}, "notes_on_the_results": {"notes": ["The valence band comes within 0.02 eV of its top at the zone-boundary point k = (0.5, 0, 0.5) too.", "Holes, whose edge lies at the zone-boundary point k = (0.5, 0.5, 0.5): 930 mₑ in the ab plane and 890 along c, with a harmonic mean of 910. Their band comes within 0.02 eV of that edge at the zone-boundary point k = (0.5, 0, 0.5), where the gap counts as direct. Their density-of-states mass, that of one band with both spins which would hold as many carriers as all their valleys do, is 23.9 mₑ. At the edge's own wavevector, the next band of its spin lies 3.09 eV lower. Among the states within 0.1 eV of the edge, that vertical distance falls to about 2.77 eV. The other spin's edge lies about 2.80 eV lower.", "The gap of these bands, 1.27 eV, is well under HSE06's, 3.34, so their edges may be other states than the real ones, or have other shapes.", "The remaining notes are on the crystal's structure and ground state.", "The ground state's moments on protactinium are the spins alone, without the orbital moments that spin–orbit coupling brings. The real moments on protactinium, and their order, may be quite different, or they may vanish.", "The magnetic order is undecided, since the lowest states are too close to rank with confidence. The spins lie 7.4 Å or more apart and hardly couple, so they would be paramagnetic at all but the lowest temperatures.", "The gap depends on the order: in r²SCAN+rVV10 and on the same k-points, another state, with opposed spins and no net moment, has a gap that is 0.08 eV wider."], "on_the_method": {"known_error": "We have no test on magnets or on bands as narrow as its electrons' and holes', whose masses depend strongly on the functional, and whose real carriers often hop as small polarons."}}, "run_times": {"this_property": ["r²SCAN+rVV10 single point with band energies, 5 runs (9 atoms, 128 k-points, spin-polarised): from 10 s (bands at 27 k-points) to 44 s (bands at 320 k-points) on 16 vCPUs, summing to 1.9 min.", "r²SCAN+rVV10 single point with band energies (9 atoms, 128 k-points, bands at 1 k-point, spin-polarised): 32 s on 4 vCPUs (Intel Xeon).", "BoltzTraP2, band interpolation and Boltzmann transport (9 atoms, 10 bands, 186 irreducible k-points): 5 s on 4 vCPUs (AMD EPYC).", "Together these used 32 vCPU-minutes."]}}